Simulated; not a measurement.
{"formula": "C8H24N7Ta", "space_group": "C2/m", "property": "orbital make-up of the electronic states", "method": {"name": "r²SCAN+rVV10, with Löwdin's projections of the states", "program": "our DFT code", "known_error": "In our tests on 61 crystals, our DFT code and VASP agreed within 0.05 eV on a centre and 1 point on a share nine times in ten, but another choice of orbitals often changes a share by 10 to 60% of itself, and typically moves a centre by 0.1 eV, or by 0.3 for an early metal's d and 0.7 for a metal's p."}, "notes": ["Our DFT code projects the states on free atoms' orbitals, made orthogonal by Löwdin's method, and our own script averages over energy, so counts and shares are approximate.", "A shell's centre is the mean energy of the middle 80% of its filled states, over all its element's atoms, and its marks are the means around their 10% and 90% points. Its count includes its share of the bonds, so a formally empty shell has one too.", "Energies are from the valence-band top, and states are counted down to −12 eV. A shell may have gaps between its marks, so its centre is a mean and needn't be a level. Weight in a distant band can pull a mark far out, and the centre too.", "The shares of the highest filled and the lowest empty state are means over any states that are degenerate with them. Those within 0.3 eV can differ, since a flatter band nearby can outweigh that state.", "The rest of the states lies in shells that aren't named, such as most elements' outer s, or in no orbital, as between the atoms. Most metals' empty p shells aren't projected on, so their neighbours' counts and shares take in part of that weight.", "These states are calculated without spin–orbit coupling, which would split Ta 5d.", "The remaining notes are on the crystal's structure and ground state.", "r²SCAN makes azides too stable beside N₂. So an azide can seem stable though the real one would release energy by giving off N₂.", "In a crystal of molecules, the gap in r²SCAN+rVV10 was typically 35 to 45% narrower than by G₀W₀ in our tests."], "caution": "Some of these results are doubtful; see the notes after them.", "values": {"filled_shells": {"Ta 5d": {"electrons_per_atom": 2.9, "centre_eV": -3.72, "lower_mark_eV": -8.6, "upper_mark_eV": -0.7}, "C 2p": {"electrons_per_atom": 3.1, "centre_eV": -5.8, "lower_mark_eV": -8.4, "upper_mark_eV": -3.9}, "N 2p": {"electrons_per_atom": 3.5, "centre_eV": -4.56, "lower_mark_eV": -8.3, "upper_mark_eV": -0.5}, "H 1s": {"electrons_per_atom": 0.7, "centre_eV": -5.79, "lower_mark_eV": -10.3, "upper_mark_eV": -2.5}}, "shares_within_0.3_eV_of_the_valence_band_top_percent": {"N 2p": 75, "H 1s": 18, "C 2p": 3, "Ta 5d": 1, "the rest": 3}, "shares_within_0.3_eV_of_the_conduction_band_bottom_percent": {"Ta 5d": 48, "N 2p": 41, "H 1s": 3, "C 2p": 2, "the rest": 6}, "shares_of_the_highest_filled_state_percent": {"N 2p": 75, "H 1s": 18, "C 2p": 4, "the rest": 2}, "shares_of_the_lowest_empty_state_percent": {"Ta 5d": 47, "N 2p": 40, "H 1s": 4, "C 2p": 2, "the rest": 7}}, "structure": {"cell": {"a": 10.771, "b": 11.922, "c": 11.049, "beta": 109.25}, "sites": [["Ta", "4i", 0.2453, 0, 0.2115], ["C", "4i", 0.012, 0, 0.327], ["C", "4i", 0.2292, 0, 0.4773], ["C", "8j", 0.0142, 0.3428, 0.7233], ["C", "8j", 0.1891, 0.2746, 0.6561], ["C", "8j", 0.1951, 0.4, 0.0213], ["N", "4g", 0, 0.1197, 0], ["N", "4i", 0.1501, 0, 0.3424], ["N", "4i", 0.3021, 0, 0.0525], ["N", "8j", 0.0837, 0.122, 0.0996], ["N", "8j", 0.1434, 0.3671, 0.7158], ["H", "4i", 0.0471, 0, 0.7743], ["H", "4i", 0.334, 0, 0.4895], ["H", "8j", 0.0166, 0.408, 0.2236], ["H", "8j", 0.0152, 0.0741, 0.6279], ["H", "8j", 0.0125, 0.2621, 0.7708], ["H", "8j", 0.0589, 0.3379, 0.3731], ["H", "8j", 0.1125, 0.4027, 0.0588], ["H", "8j", 0.1144, 0.2512, 0.5647], ["H", "8j", 0.1852, 0.3251, 0.9625], ["H", "8j", 0.2087, 0.1999, 0.7177], ["H", "8j", 0.2084, 0.0741, 0.5268], ["H", "8j", 0.2146, 0.109, 0.8955], ["H", "8j", 0.2204, 0.2032, 0.3617]], "relaxed_in": "r²SCAN+rVV10", "starting_structure": "a measured one from the Crystallography Open Database"}, "ground_state": {"method": "r²SCAN+rVV10", "program": "our DFT code", "energy_above_hull_meV_per_atom": 200, "magnetic_order": "none"}, "notes_on_the_results": {"notes": ["What a shell has below the lowest energy that is counted, as in the 2s bands of N, O and F, is left out, so its count can be short. That limit may run through a band here, so the marks and centres of H 1s may depend on it."]}, "run_times": {"this_property": ["Our DFT code, r²SCAN+rVV10 single point with density of states (80 atoms, 48 k-points, 294-point k-mesh for the density of states): 92 s on 16 vCPUs (AMD EPYC)."]}}